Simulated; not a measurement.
{"formula": "V9Te8", "space_group": "P1", "property": "a calculation that gave no result", "of": {"calculation": "a slab", "settings": {"faces": 3, "most_electrons": 3000, "hybrid_electrons": 1200, "states": true, "thickness": 12, "hybrid": true}, "face": "(1 1 0)"}, "method": {"name": "a slab, for the crystal as relaxed in r²SCAN", "program": "dft"}, "notes": ["The remaining notes are on the crystal's structure and ground state.", "r²SCAN can choose the wrong magnetic order, or give one to a crystal that really has none."], "caution": "The crystal's structure or ground state is in some doubt; see the notes after the results.", "structure": {"cell": {"a": 7.33, "b": 7.308, "c": 7.928, "alpha": 74.07, "beta": 74.75, "gamma": 85.78}, "sites": [["V", "1a", 0, 0, 0], ["V", "1a", 0.0157, -0.0572, 0.5045], ["V", "1a", 0.0875, 0.7074, 0.8316], ["V", "1a", 0.0862, 0.7027, 0.2572], ["V", "1a", 0.1632, 0.4154, 0.0914], ["V", "1a", 0.1479, 0.4668, 0.5963], ["V", "1a", 0.3682, 0.7855, 0.9515], ["V", "1a", 0.3488, 0.777, 0.4615], ["V", "1a", 0.8004, 0.625, 0.1354], ["Te", "1a", 0.277, 0.0596, 0.664], ["Te", "1a", 0.2908, 0.0435, 0.1573], ["Te", "1a", 0.4331, 0.5114, 0.7615], ["Te", "1a", 0.4257, 0.5016, 0.259], ["Te", "1a", 0.7486, 0.908, 0.8334], ["Te", "1a", 0.7453, 0.8949, 0.3313], ["Te", "1a", 0.8984, 0.3563, 0.4244], ["Te", "1a", 0.8819, 0.3733, 0.9265]], "relaxed_in": "r²SCAN", "starting_structure": "a calculated one from the Materials Project"}, "ground_state": {"method": "r²SCAN", "program": "dft", "energy_above_hull_meV_per_atom": 62, "magnetic_order": "antiferromagnetic"}, "notes_on_the_results": {"notes": ["The slab of (1 1 0) gave no values. A run needed more time or memory than it was given.", "The remaining notes are on the crystal's structure and ground state.", "The crystal's relaxation moved far from the starting structure.", "The ground state's band edges weren't searched for again with spin–orbit coupling, so its gap with that may be too wide.", "Without a U, the gap in r²SCAN of a compound with moments on an open d shell can be several times too narrow."]}, "run_times": {"this_calculation": ["The learned potential PET-OMat, first guess at the structure, which DFT may not use (34 atoms): 13 s on 4 vCPUs (Intel Xeon).", "The learned potential PET-OMat, screening and relaxations of candidate slabs, 7 runs: from 9 s (at most 96 atoms) to 3.9 min (at most 138 atoms, 4 faces) on 16 vCPUs, summing to 15 min.", "r²SCAN single point, 12 runs (spin-polarised): from 44 s (34 atoms, 42 k-points) to 9.2 min (170 atoms, 6 k-points, cell with vacuum) on 16 vCPUs (AMD EPYC), summing to 53 min.", "r²SCAN single point (102 atoms, 30 k-points, spin-polarised, cell with vacuum): 21 min on 32 vCPUs (Intel Xeon).", "r²SCAN relaxation in a fixed cell, 3 runs (spin-polarised, cell with vacuum): from 3.9 min (68 atoms, 6 k-points, 5 steps) to 11 min (102 atoms, 12 k-points, 6 steps) on 16 vCPUs (AMD EPYC), summing to 20 min.", "r²SCAN single point with band energies, 3 runs (spin-polarised): from 23 s (34 atoms, 12 k-points, bands at 1 k-point) to 15 min (102 atoms, 30 k-points, bands at 14 k-points, cell with vacuum) on 16 vCPUs (AMD EPYC), summing to 16 min.", "HSE06 single point with band energies, 2 runs (34 atoms, 8 k-points, bands at 2 k-points, spin-polarised): 91 s to 2.1 min each on 32 vCPUs (AMD EPYC).", "PBEsol+U single point (34 atoms, 4 k-points, spin-polarised): 3 s on one H100 GPU.", "PBEsol+U single point, 3 runs (34 atoms, 4 k-points, spin-polarised): 20 to 52 s each on 4 vCPUs, summing to 2.0 min.", "PBEsol+U search for the lowest filling of the orbitals (34 atoms, 4 k-points, spin-polarised, light settings): 2.3 min on 16 vCPUs (AMD EPYC).", "HSE06 single point, with its SCF unconverged (68 atoms, 6 k-points, spin-polarised, cell with vacuum): 27 min on 32 vCPUs (Intel Xeon).", "HSE06 single point (68 atoms, 6 k-points, spin-polarised, cell with vacuum): 6.1 h on 32 vCPUs (Intel Xeon).", "r²SCAN single point, out of memory, 2 runs (170 atoms, 24 k-points, spin-polarised, cell with vacuum): 15 to 16 s each on 16 vCPUs (AMD EPYC).", "Together these used 251 vCPU-hours and 3 s of an H100."]}}